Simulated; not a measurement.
{"formula": "Y4ZnInAl2", "space_group": "R-3m", "property": "optical response and colour of a metal", "method": {"name": "r²SCAN", "program": "dft", "known_error": "In our tests on 21 metals, its reflectance near 633 nm missed the measured one by 4 percentage points in the median, but by 19 to 28 in copper, TiN and AuAl₂, and in an earlier test by 38 in VN."}, "notes": ["The spectrum is that of independent particles, without local fields or spin–orbit coupling. The free electrons' damping isn't calculated, but taken as 0.1 eV. The transitions between bands are smeared by 0.1 eV, and their lifetimes, which would smooth peaks and dips, are left out.", "A reflectance is a flat surface's at normal incidence, and the colour is that of its mirror reflection in daylight. They and ε are means over polarisations. The film is free-standing and has that mean ε, and the sunlight is AM1.5G. The sphere is far smaller than the wavelength, and a value for a range is a mean over photon energy.", "The lowest plasmon is taken as the first energy at which ε₁ rises through zero with an ε₂ under 2, or under 5 if that zero is sharp. The strongest peak of energy loss can lie far higher. Over 8 eV ε₁ often grazes zero, so the plasmon can be many eV wide, and another zero could have counted. Its energy hasn't been tested against measurement."], "structure": {"cell": {"a": 5.143, "c": 25.197}, "sites": [["Y", "6c", 0, 0, 0.1211], ["Y", "6c", 0, 0, 0.3715], ["Zn", "3a", 0, 0, 0], ["In", "3b", 0, 0, 0.5], ["Al", "6c", 0, 0, 0.2496]], "relaxed_in": "r²SCAN", "starting_structure": "a calculated one from the Alexandria database"}, "values": {"unscreened_plasma_energy_of_free_electrons_eV": 3.33, "least_unscreened_plasma_energy_over_polarisations_eV": 3.11, "polarisation_of_plasmon_and_onset": "none, as they are those of the mean ε", "lowest_plasmon_eV": 13.01, "interband_onset_eV": null, "reflectance_percent": {"450 nm": 58, "550 nm": 58, "633 nm": 60, "650 nm": 60}, "permittivity_at_633_nm": {"ε1": -1.2, "ε2": 29}, "interband_ε2": {"0.5 eV": 16, "0.75 eV": 7.1, "1 eV": 12, "1.25 eV": 30, "1.5 eV": 38, "2 eV": 28, "3 eV": 15, "5 eV": 4.4}, "plasmonic_quality_−ε1/ε2_at_633_nm": 0.04, "colour_CIELAB": {"L*": 81, "a*": 2, "b*": 0, "C*": 2}, "sunlight_absorbed_by_an_opaque_piece_percent": 43, "daylight_through_a_10_nm_film_percent": 18, "width_of_hyperbolic_range_eV": 0.0, "absorption_of_a_small_sphere_in_water_um2_per_um3": {"400 to 700 nm": 13, "700 to 1350 nm": 2.9}, "mean_interband_ε2_from_800_to_2500_nm": 20}, "ground_state": {"method": "r²SCAN", "program": "dft", "energy_above_hull_meV_per_atom": 39, "magnetic_order": "none"}, "notes_on_the_results": {"notes": ["The free electrons' plasma energy is 3.33 eV (3.4 across c and 3.1 along c). The mean ε₁ first rises through zero at 0.67 eV, but with an ε₂ of 11 that is too damped to count as a plasmon. The lowest zero that is sharp, or has little loss, is the plasmon at 13.01 eV.", "Up to 8 eV, the mean ε₂ of the transitions between bands has local peaks of 38 at 1.5 eV and 7.2 at 6.4 eV. It is already over 1 at 0.3 eV, the lowest energy that is looked at, so no onset is given. A clear window, in which it stays under 1 just above the plasmon, is looked for only where the plasmon lies under 5 eV.", "The absorption of a small sphere of it in water has no strong, clear peak between 0.5 and 5 eV, but rises to 115 μm² per μm³ by 5 eV. The sphere's plasmon needs ε₁ near −3.5 and a small ε₂."]}, "run_times": {"this_property": ["r²SCAN single point with independent-particle optics (8 atoms, 338 k-points, 169-point k-mesh for the optics, 113 bands, k·p interpolation between the k-points): 67 s on 4 vCPUs (AMD EPYC)."]}}